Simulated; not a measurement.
{"material": "Cu(111) on YVO₄(100) (zircon structure)", "family": "metal films on oxides and halides", "design": {"metal": "Cu(111)", "substrate": "YVO4(100)"}, "interface": "Cu(111) on YVO₄(100) (zircon structure)", "metal_structure": "fcc", "model": "A clean film on a clean face, at 0 K. It is strained to a common cell with at least six of its atoms to a layer, and never to a smaller one or a multiple of that, even where the two lattices match, so it usually meets the face at many different sites. The work of adhesion is the work to part them, or twice the metal's surface energy if that is less. The contact angle follows from it by the Young–Dupré equation.", "method": "r²SCAN+rVV10 with PAW at 450 eV, in the DFT code. The learned potential PET-MAD searched for the face's reconstruction and the film's placing, and DFT relaxed the lowest that it found, with the ceramic's lower half held and the film's outer layers rigid. There is no dipole correction. Each material's crystal and surface energy, and an insulator's band edges, were calculated once beforehand, and aren't among this design's timed runs.", "check_against_measurements": {"summary": "The work of adhesion was compared with published wetting, mostly read at second hand (Harding 1970, Ogino 1973, Li 1992, Gladkikh 2015, and others). Nearly all is of liquid drops, whose works were divided by 0.78, the median ratio of the liquids' measured tensions to the calculated surface energies. On 46 pairs, changes were 0.73 J/m² off, against 0.84 for predicting none, but changes of substrate alone were no better than predicting none, and Fe, Co and Ni on silica came out about 1 J/m² too low. So the least change is supported only for a change of metal. A single contact angle, fitted to all pairs, does better, at 0.60. Pairs that reacted in the laboratory were left out, though some are allowed here, such as Ti on MgO. The angle was not scored, and the height and the barrier are unchecked. Three pairs that were found later, on Y₂O₃ and BaTiO₃, were missed by 0.4 to 0.6 J/m², and leave those figures nearly as they are. Only 16 of the listed crystals were compared, so the rest are unchecked, as are films of Sb, Bi and compounds.", "properties": {"work of adhesion": {"bar": "missed, with an error in a change of 0.73 J/m² where at most 0.45 was allowed, and 73% of signs right where 80% were needed", "least_change_taken_as_resolved": "0.8 J/m²"}}, "failed": {"a work of adhesion's change between two substrates": "an error in a change of 0.68 J/m², against a bar of 0.45 and 0.60 for predicting no change"}}, "warnings": ["A barrier below about 1 eV may be no barrier at all, since r²SCAN's Fermi level stops near its own conduction edge, which lies up to 0.8 eV below HSE06's.", "There is no Hubbard U, and no spin unless the metal is a magnet, so electrons that pass to the oxide's cations are poorly described."], "work_of_adhesion_J_per_m2": 0.72, "work_to_part_J_per_m2": 0.72, "work_to_part_before_sides_relax_J_per_m2": 0.84, "work_to_part_by_PET_MAD_J_per_m2": 0.48, "given_back_as_sides_relax_J_per_m2": {"film": 0.02, "ceramic": 0.1}, "contact_angle_degrees": 128, "metal_surface_energy_J_per_m2": 1.85, "ceramic_surface_energy_mean_of_both_faces_J_per_m2": 0.79, "first_layer_above_highest_ceramic_atom_angstrom": 1.93, "first_layer_to_nearest_ceramic_atom": {"Cu–O": {"least_angstrom": 1.99, "mean_angstrom": 2.8, "film_atoms": 17, "film_atoms_near_the_least": 4, "near_means_within_angstrom": 0.35}, "Cu–Y": {"least_angstrom": 3.3, "mean_angstrom": 3.85, "film_atoms": 17, "film_atoms_near_the_least": 5, "near_means_within_angstrom": 0.35}, "Cu–V": {"least_angstrom": 3.3, "mean_angstrom": 3.78, "film_atoms": 17, "film_atoms_near_the_least": 7, "near_means_within_angstrom": 0.35}}, "in_the_top_angstrom_of_a_cell_of_the_bare_face": "2 O", "area_angstrom2": 89.1, "film_principal_strains": [0.0176, -0.0618], "angle_as_laid_between_film_shortest_in_plane_bond_and_face_shortest_repeat_degrees": 20.7, "k_mesh": [4, 2, 1], "electron_barrier_with_HSE06_edges_eV": 0.45, "ceramic_HSE06_gap_on_its_mesh_eV": 4.5, "barrier_range_over_the_middle_atoms_eV": 0.16, "barrier_definition": "The bulk's HSE06 conduction edge, lined up on the electrostatic potential at the slab's middle atoms, less the slab's r²SCAN+rVV10 Fermi level. The range is the span of those atoms' line-ups. That span is between single sites of a thin, relaxed slab, and isn't the mean's error. In 173 test designs the innermost atoms alone moved the mean by at most about 0.25 eV.", "bulk_HSE06_and_r2SCAN_edges_seconds_on_16_CPUs": 278, "crystals": ["YVO₄ is indexed in I41/amd, with a = 7.105 Å, c = 6.272 Å, as DFT relaxed it. It started from the Crystallography Open Database's entry 9009764, which PET-MAD relaxed first."], "structure_relaxed_by_PET_MAD": {"cell_angstrom": [[6.272, 0.0, 0.0], [0.0, 14.209, 0.0], [0.0, 0.0, 28.879]], "elements": ["O", "O", "O", "O", "Y", "Y", "Y", "Y", "V", "V", "O", "O", "V", "V", "O", "O", "O", "O", "O", "O", "O", "O", "O", "O", "O", "O", "O", "O", "Y", "Y", "Y", "Y", "V", "V", "V", "V", "O", "O", "O", "O", "O", "O", "O", "O", "O", "O", "O", "O", "O", "O", "O", "O", "Y", "Y", "Y", "Y", "V", "V", "V", "V", "O", "O", "O", "O", "O", "O", "O", "O", "O", "O", "O", "O", "Cu", "Cu", "Cu", "Cu", "Cu", "Cu", "Cu", "Cu", "Cu", "Cu", "Cu", "Cu", "Cu", "Cu", "Cu", "Cu", "Cu", "Cu", "Cu", "Cu", "Cu", "Cu", "Cu", "Cu", "Cu", "Cu", "Cu", "Cu", "Cu", "Cu", "Cu", "Cu", "Cu", "Cu", "Cu", "Cu", "Cu", "Cu", "Cu", "Cu", "Cu", "Cu", "Cu", "Cu", "Cu", "Cu", "Cu", "Cu", "Cu", "Cu", "Cu", "Cu", "Cu", "Cu", "Cu", "Cu", "Cu", "Cu", "Cu", "Cu", "Cu", "Cu", "Cu", "Cu", "Cu", "Cu", "Cu", "Cu"], "positions_angstrom": [[4.305, 0.005, 5.5], [4.305, 7.109, 5.5], [3.535, 3.553, 5.5], [3.535, 10.658, 5.5], [1.607, 3.552, 6.821], [1.607, 10.657, 6.821], [6.233, 0.001, 6.82], [6.233, 7.105, 6.82], [3.151, 0.001, 6.69], [3.151, 7.105, 6.69], [2.008, 5.805, 6.63], [2.008, 12.909, 6.63], [4.69, 3.554, 6.689], [4.69, 10.659, 6.689], [2.007, 1.301, 6.636], [2.007, 8.405, 6.636], [5.834, 2.254, 6.631], [5.834, 9.358, 6.631], [5.833, 4.854, 6.63], [5.833, 11.959, 6.63], [4.208, 14.206, 8.069], [4.208, 7.101, 8.069], [3.634, 3.553, 8.068], [3.634, 10.658, 8.068], [0.472, 14.209, 9.008], [0.472, 7.104, 9.008], [1.096, 3.552, 9.008], [1.096, 10.657, 9.008], [4.704, 0.0, 10.316], [4.704, 7.105, 10.316], [3.136, 3.552, 10.316], [3.136, 10.657, 10.316], [0.0, 3.552, 10.316], [0.0, 10.657, 10.316], [1.568, 0.0, 10.316], [1.568, 7.105, 10.316], [5.182, 4.863, 10.316], [5.182, 11.968, 10.316], [2.658, 5.794, 10.316], [2.658, 12.898, 10.316], [5.182, 2.241, 10.316], [5.182, 9.346, 10.316], [2.658, 1.311, 10.316], [2.658, 8.416, 10.316], [1.096, 3.537, 11.653], [1.097, 10.65, 11.649], [0.475, 0.01, 11.656], [0.469, 7.11, 11.647], [3.627, 3.498, 12.608], [3.623, 10.631, 12.586], [4.226, 14.226, 12.648], [4.213, 7.11, 12.579], [1.568, 3.536, 13.835], [1.563, 10.639, 13.824], [6.296, 14.192, 13.849], [6.275, 7.093, 13.82], [3.155, 14.181, 13.97], [3.136, 7.084, 13.898], [4.706, 3.548, 13.927], [4.699, 10.651, 13.907], [2.053, 1.29, 14.009], [2.03, 8.398, 13.946], [5.809, 2.227, 13.998], [5.803, 9.336, 13.944], [2.024, 5.782, 13.891], [2.034, 12.889, 13.909], [5.823, 4.845, 13.891], [5.816, 11.953, 13.9], [4.286, -0.116, 15.276], [4.286, 7.033, 15.161], [3.567, 3.641, 15.206], [3.549, 10.688, 15.172], [7.066, 10.045, 17.187], [11.146, 9.192, 17.243], [8.885, 8.366, 17.227], [7.431, 12.551, 17.113], [11.525, 11.696, 17.233], [9.291, 10.865, 17.077], [7.778, 15.054, 17.151], [5.595, 14.21, 17.112], [9.646, 13.403, 17.122], [8.132, 17.57, 17.223], [5.969, 16.708, 17.154], [9.994, 15.9, 17.243], [8.494, 20.085, 17.215], [6.324, 19.218, 17.15], [10.364, 18.371, 17.095], [6.705, 21.742, 17.199], [10.748, 20.902, 17.095], [8.495, 9.71, 19.239], [6.276, 8.858, 19.274], [10.334, 8.001, 19.24], [8.864, 12.195, 19.168], [6.647, 11.37, 19.264], [10.694, 10.533, 19.259], [9.215, 14.694, 19.246], [7.0, 13.865, 19.223], [11.06, 13.044, 19.242], [9.59, 17.223, 19.26], [7.38, 16.372, 19.261], [11.437, 15.537, 19.237], [9.97, 19.71, 19.186], [7.743, 18.891, 19.276], [5.523, 18.047, 19.212], [8.116, 21.394, 19.283], [5.892, 20.552, 19.226], [9.91, 9.344, 21.323], [7.696, 8.508, 21.323], [5.482, 7.672, 21.323], [10.278, 11.852, 21.323], [8.065, 11.016, 21.323], [5.851, 10.18, 21.323], [10.647, 14.359, 21.323], [8.434, 13.523, 21.323], [6.22, 12.687, 21.323], [11.016, 16.866, 21.323], [8.803, 16.031, 21.323], [6.589, 15.195, 21.323], [11.385, 19.374, 21.323], [9.172, 18.538, 21.323], [6.958, 17.702, 21.323], [9.541, 21.046, 21.323], [7.327, 20.21, 21.323], [7.204, 9.901, 23.379], [11.262, 9.065, 23.379], [9.049, 8.23, 23.379], [7.573, 12.409, 23.379], [11.631, 11.573, 23.379], [9.418, 10.737, 23.379], [7.942, 14.916, 23.379], [5.728, 14.08, 23.379], [9.787, 13.244, 23.379], [8.311, 17.424, 23.379], [6.097, 16.588, 23.379], [10.156, 15.752, 23.379], [8.68, 19.931, 23.379], [6.466, 19.095, 23.379], [10.524, 18.26, 23.379], [6.835, 21.603, 23.379], [10.893, 20.767, 23.379]]}, "structure_relaxed_by_DFT": {"cell_angstrom": [[6.272, 0.0, 0.0], [0.0, 14.209, 0.0], [0.0, 0.0, 28.879]], "elements": ["O", "O", "O", "O", "Y", "Y", "Y", "Y", "V", "V", "O", "O", "V", "V", "O", "O", "O", "O", "O", "O", "O", "O", "O", "O", "O", "O", "O", "O", "Y", "Y", "Y", "Y", "V", "V", "V", "V", "O", "O", "O", "O", "O", "O", "O", "O", "O", "O", "O", "O", "O", "O", "O", "O", "Y", "Y", "Y", "Y", "V", "V", "V", "V", "O", "O", "O", "O", "O", "O", "O", "O", "O", "O", "O", "O", "Cu", "Cu", "Cu", "Cu", "Cu", "Cu", "Cu", "Cu", "Cu", "Cu", "Cu", "Cu", "Cu", "Cu", "Cu", "Cu", "Cu", "Cu", "Cu", "Cu", "Cu", "Cu", "Cu", "Cu", "Cu", "Cu", "Cu", "Cu", "Cu", "Cu", "Cu", "Cu", "Cu", "Cu", "Cu", "Cu", "Cu", "Cu", "Cu", "Cu", "Cu", "Cu", "Cu", "Cu", "Cu", "Cu", "Cu", "Cu", "Cu", "Cu", "Cu", "Cu", "Cu", "Cu", "Cu", "Cu", "Cu", "Cu", "Cu", "Cu", "Cu", "Cu", "Cu", "Cu", "Cu", "Cu", "Cu", "Cu"], "positions_angstrom": [[4.305, 0.005, 5.5], [4.305, 7.109, 5.5], [3.535, 3.553, 5.5], [3.535, 10.658, 5.5], [1.607, 3.552, 6.821], [1.607, 10.657, 6.821], [6.233, 0.001, 6.82], [6.233, 7.105, 6.82], [3.151, 0.001, 6.69], [3.151, 7.105, 6.69], [2.008, 5.805, 6.63], [2.008, 12.909, 6.63], [4.69, 3.554, 6.689], [4.69, 10.659, 6.689], [2.007, 1.301, 6.636], [2.007, 8.405, 6.636], [5.834, 2.254, 6.631], [5.834, 9.358, 6.631], [5.833, 4.854, 6.63], [5.833, 11.959, 6.63], [4.208, 14.206, 8.069], [4.208, 7.101, 8.069], [3.634, 3.553, 8.068], [3.634, 10.658, 8.068], [0.472, 14.209, 9.008], [0.472, 7.104, 9.008], [1.096, 3.552, 9.008], [1.096, 10.657, 9.008], [4.704, 0.0, 10.316], [4.704, 7.105, 10.316], [3.136, 3.552, 10.316], [3.136, 10.657, 10.316], [0.0, 3.552, 10.316], [0.0, 10.657, 10.316], [1.568, 0.0, 10.316], [1.568, 7.105, 10.316], [5.182, 4.863, 10.316], [5.182, 11.968, 10.316], [2.658, 5.794, 10.316], [2.658, 12.898, 10.316], [5.182, 2.241, 10.316], [5.182, 9.346, 10.316], [2.658, 1.311, 10.316], [2.658, 8.416, 10.316], [1.082, 3.541, 11.64], [1.083, 10.651, 11.637], [0.485, 0.007, 11.639], [0.485, 7.108, 11.637], [3.602, 3.52, 12.553], [3.599, 10.638, 12.536], [4.243, 14.22, 12.575], [4.237, 7.103, 12.531], [1.565, 3.54, 13.868], [1.556, 10.642, 13.854], [6.277, 14.196, 13.868], [6.28, 7.096, 13.855], [3.141, 14.182, 13.885], [3.144, 7.087, 13.844], [4.703, 3.553, 13.861], [4.69, 10.65, 13.851], [2.043, 1.296, 13.942], [2.039, 8.405, 13.899], [5.8, 2.228, 13.937], [5.798, 9.334, 13.895], [2.032, 5.779, 13.864], [2.019, 12.882, 13.854], [5.823, 4.854, 13.854], [5.801, 11.959, 13.868], [4.244, -0.095, 15.196], [4.279, 7.051, 15.112], [3.587, 3.616, 15.152], [3.556, 10.677, 15.124], [7.057, 10.05, 17.142], [11.136, 9.195, 17.197], [8.875, 8.377, 17.183], [7.424, 12.559, 17.084], [11.518, 11.707, 17.185], [9.281, 10.874, 17.043], [7.778, 15.063, 17.112], [5.6, 14.22, 17.098], [9.645, 13.406, 17.082], [8.124, 17.571, 17.182], [5.965, 16.71, 17.105], [9.997, 15.902, 17.208], [8.485, 20.086, 17.163], [6.318, 19.223, 17.1], [10.359, 18.376, 17.059], [6.693, 21.748, 17.158], [10.74, 20.906, 17.057], [8.495, 9.714, 19.203], [6.276, 8.864, 19.232], [10.331, 8.009, 19.198], [8.863, 12.202, 19.143], [6.646, 11.374, 19.225], [10.697, 10.537, 19.212], [9.214, 14.702, 19.204], [7.003, 13.87, 19.197], [11.061, 13.049, 19.198], [9.585, 17.229, 19.218], [7.379, 16.377, 19.227], [11.437, 15.544, 19.201], [9.962, 19.716, 19.146], [7.739, 18.896, 19.235], [5.524, 18.05, 19.172], [8.113, 21.398, 19.238], [5.889, 20.558, 19.188], [9.918, 9.348, 21.282], [7.704, 8.512, 21.282], [5.49, 7.676, 21.282], [10.286, 11.856, 21.282], [8.073, 11.02, 21.282], [5.859, 10.184, 21.282], [10.655, 14.363, 21.282], [8.442, 13.527, 21.282], [6.228, 12.691, 21.282], [11.024, 16.87, 21.282], [8.811, 16.035, 21.282], [6.597, 15.199, 21.282], [11.393, 19.378, 21.282], [9.18, 18.542, 21.282], [6.966, 17.706, 21.282], [9.549, 21.05, 21.282], [7.335, 20.214, 21.282], [7.212, 9.905, 23.338], [11.27, 9.069, 23.338], [9.057, 8.234, 23.338], [7.581, 12.413, 23.338], [11.639, 11.577, 23.338], [9.426, 10.741, 23.338], [7.95, 14.92, 23.338], [5.736, 14.084, 23.338], [9.795, 13.248, 23.338], [8.319, 17.428, 23.338], [6.105, 16.592, 23.338], [10.164, 15.756, 23.338], [8.688, 19.935, 23.338], [6.474, 19.099, 23.338], [10.532, 18.264, 23.338], [6.843, 21.607, 23.338], [10.901, 20.771, 23.338]]}, "run_times": ["search of a film's placings with PET-MAD (140 atoms): 165 s on 16 vCPUs (AMD EPYC).", "r²SCAN+rVV10 relaxation of a slab, 5 runs (68 to 140 atoms): 44 to 580 s each on 16 vCPUs (AMD EPYC).", "r²SCAN+rVV10 levels of a slab (140 atoms): 206 s on 16 vCPUs (AMD EPYC)."]}